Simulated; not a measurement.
{"formula": "YRuZn", "space_group": "Pnma", "property": "electric field gradients and quadrupole couplings", "method": {"name": "r²SCAN", "program": "dft", "known_error": "In our tests on 74 crystals, 83 quadrupole couplings of various elements lay typically 10% from the measured ones, and within 25% four times in five, though small ones can be far off."}, "notes": ["The gradients are for atoms at rest. Vzz is the tensor's principal value of largest size. A coupling is the size of eQVzz/h, for the isotope's tabulated quadrupole moment Q (Stone, IAEA, INDC(NDS)-0833, 2021)."], "caution": "Some of these results are doubtful; see the notes after them.", "values": {"sites": {"Y": {"Vzz_1e21_V_per_m2": 2.61, "asymmetry": 0.65}, "Ru": {"Vzz_1e21_V_per_m2": -4.17, "asymmetry": 0.41, "isotope": "101Ru", "quadrupole_coupling_size_MHz": 46.4, "highest_NQR_line_MHz": 13.5}, "Zn": {"Vzz_1e21_V_per_m2": -3.21, "asymmetry": 0.47, "Vzz_axis": "at 54° to its shortest bond (to Ru)", "isotope": "67Zn", "quadrupole_coupling_size_MHz": 9.47, "highest_NQR_line_MHz": 2.73}}}, "structure": {"cell": {"a": 6.944, "b": 4.069, "c": 7.886}, "sites": [["Y", "4c", 0.0226, 0.25, 0.1834], ["Ru", "4c", 0.274, 0.25, 0.8775], ["Zn", "4c", 0.1511, 0.25, 0.5656]], "relaxed_in": "r²SCAN", "starting_structure": "a calculated one from the Alexandria database"}, "ground_state": {"method": "r²SCAN", "program": "dft", "energy_above_hull_meV_per_atom": 67, "magnetic_order": "none"}, "notes_on_the_results": {"notes": ["At Y and Ru, a coarser mesh of k-points may change the gradient by up to a quarter, or by 0.04 × 10²¹ V/m² where it is small."]}, "run_times": {"this_property": ["r²SCAN single point with electric field gradients, 2 runs (12 atoms): 18 s (400 k-points) and 24 s (840 k-points) on 16 vCPUs (Intel Xeon)."]}}